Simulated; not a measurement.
{"formula": "CaIrPN", "space_group": "P4/nmm", "property": "electric field gradients and quadrupole couplings", "method": {"name": "r²SCAN", "program": "dft", "known_error": "These runs use's own PAW data, which differ from the ground state's."}, "notes": ["The gradients are for atoms at rest. Vzz is the tensor's principal value of largest size. A coupling is the size of eQVzz/h, for the isotope's tabulated quadrupole moment Q (Stone, IAEA, INDC(NDS)-0833, 2021).", "Spin–orbit coupling is left out, which can move the gradients at and beside Ir. In our tests it moved some heavy elements' by next to nothing, and Bi's in Bi₂Se₃ by over half."], "caution": "Some of these results are doubtful; see the notes after them.", "structure": {"origin_choice": 2, "cell": {"a": 3.878, "c": 8.049}, "sites": [["Ca", "2c", 0.25, 0.25, 0.3486], ["Ir", "2a", 0.75, 0.25, 0], ["P", "2c", 0.25, 0.25, 0.8375], ["N", "2c", 0.25, 0.25, 0.6374]], "relaxed_in": "r²SCAN", "starting_structure": "a guess, made by putting other elements into another crystal's structure, and relaxing or resizing it with learned potentials"}, "values": {"sites": {"Ca": {"Vzz_1e21_V_per_m2": -2.75, "asymmetry": 0.0, "isotope": "43Ca", "quadrupole_coupling_size_MHz": 2.71, "highest_NQR_line_MHz": 0.582}, "Ir": {"Vzz_1e21_V_per_m2": 4.43, "asymmetry": 0.0, "Vzz_axis": "along c", "isotope": "191Ir", "quadrupole_coupling_size_MHz": 87.4, "highest_NQR_line_MHz": 43.7}, "P": {"Vzz_1e21_V_per_m2": -3.1, "asymmetry": 0.0}, "N": {"Vzz_1e21_V_per_m2": 0.87, "asymmetry": 0.0, "isotope": "14N", "quadrupole_coupling_size_MHz": 0.432, "highest_NQR_line_MHz": 0.324}}}, "ground_state": {"method": "r²SCAN", "program": "dft", "energy_above_hull_meV_per_atom": 0, "magnetic_order": "none"}, "notes_on_the_results": {"notes": ["By Löwdin's projections in the DFT code, Ir's d orbitals hold 8.12 electrons, and dxy + dx²−y² − (dxz + dyz)/2 − dz² is −0.18, with z along the axis of Vzz. These counts move charge from anions to cations, so they compare only between sites with like neighbours, and to about 0.03 electron. A positive imbalance makes Vzz more positive, but uneven p orbitals, which aren't counted, often outweigh it.", "The gradient at Ir is less sure than the known error says.", "At Ca, P and N, a coarser mesh of k-points may change the gradient by up to a quarter, or by 0.04 × 10²¹ V/m² where it is small."]}, "run_times": {"this_property": ["r²SCAN single point with electric field gradients (8 atoms, 3,150 k-points): 92 s on 4 vCPUs (Intel Xeon).", "r²SCAN single point with electric field gradients on a coarser k-mesh as a check (8 atoms, 1,536 k-points): 16 s on 4 vCPUs (Intel Xeon).", "r²SCAN single point (8 atoms, 726 k-points): 18 s on 4 vCPUs (AMD EPYC).", "Together these used 8.4 vCPU-minutes."]}}